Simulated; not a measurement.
{"formula": "ZnS", "space_group": "P6_3mc", "property": "electric field gradients and quadrupole couplings", "method": {"name": "r²SCAN", "program": "dft", "known_error": "In our tests on 74 crystals, 83 quadrupole couplings of various elements lay typically 10% from the measured ones, and within 25% four times in five, though small ones can be far off."}, "notes": ["The gradients are for atoms at rest. Vzz is the tensor's principal value of largest size. A coupling is the size of eQVzz/h, for the isotope's tabulated quadrupole moment Q (Stone, IAEA, INDC(NDS)-0833, 2021). A site's number counts its element's sites in the structure's order.", "The remaining notes are on the crystal's structure and ground state.", "The gap in r²SCAN is typically 20 to 30% too narrow, by our tests."], "structure": {"cell": {"a": 3.811, "c": 31.137}, "sites": [["Zn", "2a", 0, 0, 0], ["Zn", "2a", 0, 0, 0.2002], ["Zn", "2b", "1/3", "2/3", 0.1001], ["Zn", "2b", "1/3", "2/3", 0.4001], ["Zn", "2b", "1/3", "2/3", 0.8001], ["S", "2a", 0, 0, 0.0749], ["S", "2a", 0, 0, 0.2751], ["S", "2b", "1/3", "2/3", 0.1752], ["S", "2b", "1/3", "2/3", 0.475], ["S", "2b", "1/3", "2/3", 0.8751]], "relaxed_in": "r²SCAN", "starting_structure": "a measured one from the Crystallography Open Database"}, "values": {"sites": {"Zn1": {"Vzz_1e21_V_per_m2": 0.028, "asymmetry": 0.0, "Vzz_axis": "along c (towards a neighbouring S)", "isotope": "67Zn", "quadrupole_coupling_size_MHz": 0.083, "highest_NQR_line_MHz": 0.025}, "Zn2": {"Vzz_1e21_V_per_m2": 0.044, "asymmetry": 0.0, "Vzz_axis": "along c (towards a neighbouring S)", "isotope": "67Zn", "quadrupole_coupling_size_MHz": 0.129, "highest_NQR_line_MHz": 0.039}, "Zn3": {"Vzz_1e21_V_per_m2": -0.077, "asymmetry": 0.0, "Vzz_axis": "along c (towards a neighbouring S)", "isotope": "67Zn", "quadrupole_coupling_size_MHz": 0.227, "highest_NQR_line_MHz": 0.068}, "Zn4": {"Vzz_1e21_V_per_m2": 0.012, "asymmetry": 0.0, "Vzz_axis": "along c (towards a neighbouring S)", "isotope": "67Zn", "quadrupole_coupling_size_MHz": 0.034, "highest_NQR_line_MHz": 0.01}, "Zn5": {"Vzz_1e21_V_per_m2": 0.015, "asymmetry": 0.0, "Vzz_axis": "along c (towards a neighbouring S)", "isotope": "67Zn", "quadrupole_coupling_size_MHz": 0.043, "highest_NQR_line_MHz": 0.013}, "S1": {"Vzz_1e21_V_per_m2": 0.077, "asymmetry": 0.0, "isotope": "33S", "quadrupole_coupling_size_MHz": 0.129, "highest_NQR_line_MHz": 0.064}, "S2": {"Vzz_1e21_V_per_m2": 0.011, "asymmetry": 0.0, "isotope": "33S", "quadrupole_coupling_size_MHz": 0.019, "highest_NQR_line_MHz": 0.01}, "S3": {"Vzz_1e21_V_per_m2": 0.197, "asymmetry": 0.0, "isotope": "33S", "quadrupole_coupling_size_MHz": 0.33, "highest_NQR_line_MHz": 0.165}, "S4": {"Vzz_1e21_V_per_m2": 0.0}, "S5": {"Vzz_1e21_V_per_m2": 0.0}}}, "ground_state": {"method": "r²SCAN", "program": "dft", "energy_above_hull_meV_per_atom": 0, "magnetic_order": "none"}, "notes_on_the_results": {"notes": ["At S4 and S5, Vzz is under 0.005 in size, and is counted as zero."]}, "run_times": {"this_property": ["r²SCAN single point with electric field gradients (20 atoms, 200 k-points): 38 s on 4 vCPUs (AMD EPYC)."]}}